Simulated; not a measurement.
{"formula": "SrCo2Ge2", "space_group": "I4/mmm", "property": "Raman spectrum", "method": {"name": "harmonic modes at Γ, from force constants by displacements in r²SCAN", "program": "The DFT code, with our own scripts for the modes and their symmetries", "known_error": "In our tests on 8 metals, half of 23 measured Raman lines were met within 2.1%, but three were 13 to 15% off."}, "notes": ["Only a few kinds of bond are examined in naming a mode's motion, so it may also stretch others.", "The lines' areas aren't calculated.", "The magnetic order has less symmetry than the atoms, and the modes are averaged over its domains, so any splitting that it causes is left out.", "Scattering by magnons is left out.", "The k-points can move a metal's low modes far: in our tests a denser mesh raised one by half in one metal, and made a large imaginary one real in another.", "The remaining notes are on the crystal's structure and ground state.", "r²SCAN can give a metal moments that are too large, or that the real one lacks, and can choose the wrong order."], "caution": "Some of these results are doubtful; see the notes after them.", "structure": {"cell": {"a": 4.095, "c": 10.686}, "sites": [["Sr", "2a", 0, 0, 0], ["Co", "4d", 0, 0.5, 0.25], ["Ge", "4e", 0, 0, 0.3599]], "relaxed_in": "r²SCAN", "starting_structure": "a calculated one from the Materials Project"}, "values": {"lines_allowed_by_symmetry": 4, "strongest_line_cm-1": null, "strongest_line_percent_of_area": null, "strongest_line_efficiency_1e-9_per_cm_per_sr": null, "total_efficiency_1e-9_per_cm_per_sr": null, "lines": [{"frequency_cm-1": 123, "symmetry": "Eg", "kinetic_energy_and_motion": "Ge 53%, Co 47%"}, {"frequency_cm-1": 174, "symmetry": "A1g", "kinetic_energy_and_motion": "Ge 100%"}, {"frequency_cm-1": 200, "symmetry": "B1g", "kinetic_energy_and_motion": "Co 100%"}, {"frequency_cm-1": 263, "symmetry": "Eg", "kinetic_energy_and_motion": "Co 53%, Ge 47%; stretches Co–Ge"}], "optical_modes_by_where_symmetry_allows_them": {"Raman": "A1g + B1g + 2Eg", "infrared": "2A2u + 2Eu"}}, "ground_state": {"method": "r²SCAN", "program": "dft", "energy_above_hull_meV_per_atom": 0, "magnetic_order": "antiferromagnetic"}, "notes_on_the_results": {"notes": ["In frozen waves, with the same functional and other k-points, the mode nearest to the one at 123 cm⁻¹ lies at 134, so that frequency is doubtful.", "In r²SCAN the crystal has no gap, so any laser would be in resonance.", "A separate calculation of its harmonic spectrum, by frozen waves, found no imaginary mode at its own wavevectors.", "The remaining notes are on the crystal's structure and ground state.", "In its magnetic order, a distortion strains the crystal by up to 0.3%, which is averaged out in the structure that is given."]}, "run_times": {"this_property": ["r²SCAN finite-difference Γ-point phonons with their ground state (10 atoms, 560 k-points, spin-polarised): 21 min on 16 vCPUs (Intel Xeon)."]}}